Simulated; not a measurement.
{"formula": "KNiRuCl6", "space_group": "P312", "property": "band gap", "method": {"name": "HSE06, without phonons or spin–orbit coupling", "program": "dft", "known_error": "In our tests on 44 magnetic insulators of 3d metals, HSE06 missed the measured gap, mostly an edge of absorption, by 0.7 eV on average, and was usually too wide."}, "notes": ["Whether the gap is direct is judged in the zone of the magnetic cell, which is twice as large as the crystal's primitive cell and folds its bands.", "An atomic sphere holds only a third to three quarters of a 4d or 5d ion's spin.", "The remaining notes are on the crystal's structure and ground state.", "r²SCAN+U+rVV10 can choose the wrong magnetic order, or give one to a crystal that really has none."], "caution": "The crystal's structure or ground state is in some doubt; see the notes after the results.", "values": {"band_gap_eV": 2.11, "gap_type": "direct", "least_direct_gap_eV": 2.11, "sizes_of_the_largest_moments_within_atomic_spheres_μB": {"Ni": 1.69, "Ru": 0.74}}, "structure": {"cell": {"a": 6.164, "c": 6.889}, "sites": [["K", "1a", 0, 0, 0], ["Ni", "1d", "1/3", "2/3", 0.5], ["Ru", "1f", "2/3", "1/3", 0.5], ["Cl", "6l", 0.3673, 0.0048, 0.3038]], "relaxed_in": "r²SCAN+U+rVV10 (U = 2.4 eV on Ni)", "starting_structure": "a calculated one from the Alexandria database"}, "ground_state": {"method": "r²SCAN+U+rVV10", "program": "dft", "energy_above_hull_meV_per_atom": 35, "band_gap_eV": 0.64, "magnetic_order": "antiferromagnetic"}, "notes_on_the_results": {"notes": ["The remaining notes are on the crystal's structure and ground state.", "In its magnetic order, a distortion strains the crystal by up to 0.6% and shifts atoms by up to 0.03 Å, which is averaged out in the structure that is given.", "The ground state leaves out spin–orbit coupling, which is strong on Ru, and can change or remove the moments, and with them the order and any gap."]}, "run_times": {"this_property": ["HSE06 single point with band energies (18 atoms, 24 k-points, bands at 4 k-points, spin-polarised): 4.1 min on 16 vCPUs (Intel Xeon)."]}}